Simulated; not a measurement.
{"formula": "MnPt6Zn5", "space_group": "Cmmm", "property": "plasma frequency and Fermi velocity", "method": {"name": "r²SCAN", "program": "The DFT code and BoltzTraP2 26.3.1", "known_error": "In our tests on 28 metals, its plasma frequencies missed the measured ones by 13% in the median and were mostly too high, most of all in the magnets Fe and FeSn, at 1.7 and 2.6 times the measured."}, "notes": ["BoltzTraP2 interpolated the bands from 1884 irreducible k-points. The sums over the Fermi surface are at 300 K, without spin–orbit coupling. The plasma frequency is Drude's, unscreened. All electrons are taken to have one mean free path λ, which isn't calculated. Correlations that make electrons heavier are left out.", "These are the figures of the magnetic order that is given, and can change much with that order.", "The remaining notes are on the crystal's structure and ground state.", "r²SCAN can give a metal moments that are too large, or that the real one lacks, and can choose the wrong order."], "values": {"plasma_frequency_eV": 5.16, "rms_fermi_velocity_1e5_m_per_s": 7.89, "resistivity_times_mean_free_path_1e-16_ohm_m2": 15.5, "lowest_plasma_frequency_eV": 4.03, "highest_plasma_frequency_eV": 6.5, "resistivity_times_mean_free_path_along_best_axis_1e-16_ohm_m2": 10.3, "resistivity_times_mean_free_path_along_worst_axis_1e-16_ohm_m2": 23.0}, "structure": {"cell": {"a": 4.039, "b": 12.118, "c": 6.998}, "sites": [["Mn", "2a", 0, 0, 0], ["Pt", "4l", 0, 0.5, 0.2531], ["Pt", "8n", 0, 0.1673, 0.2517], ["Zn", "2d", 0, 0, 0.5], ["Zn", "4i", 0, 0.334, 0], ["Zn", "4j", 0, 0.3339, 0.5]], "relaxed_in": "r²SCAN", "starting_structure": "a calculated one from the Alexandria database"}, "ground_state": {"method": "r²SCAN", "program": "dft", "energy_above_hull_meV_per_atom": 7, "magnetic_order": "antiferromagnetic"}, "notes_on_the_results": {"notes": ["The plasma frequency is 6.50 eV along c, 4.61 along a and 4.03 along b, with a root mean square of 5.16. On their own k-mesh, these sums have 0.23 states per eV and atom at the Fermi level.", "The resistivity times λ is 10.3 × 10⁻¹⁶ Ω m² along c, 18.7 along a and 23.0 along b, with a harmonic mean of 15.5."]}, "run_times": {"this_property": ["r²SCAN single point with band energies, 22 runs (24 atoms, 240 k-points, spin-polarised): from 48 s (bands at 50 k-points) to 2.5 min (bands at 148 k-points) on 16 vCPUs, summing to 39 min.", "BoltzTraP2, band interpolation and Boltzmann transport, 5 runs (24 atoms): from 12 s (20 bands, 50 irreducible k-points) to 47 s (22 bands, 1,884 irreducible k-points) on 4 vCPUs, summing to 1.8 min.", "Together these used 10 vCPU-hours."]}}